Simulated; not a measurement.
{"series": "H₂O splitting across the bonds of amorphous GeSe", "what_changes": "the bond", "about": "These values are gathered from the members' own records, and the series may have further members that aren't given here. A pair of members is compared in the methods that have both. The methods disagree on it if two put it in opposite orders, each by more than any stated margin, and it's otherwise too close to tell if one is within that margin. Signs are counted likewise. A percentage is null where the mean size is within the margin. Agreement between methods doesn't show that they're right.", "quantities": [{"quantity": "the lowest top over the free gas, in eV", "methods_and_checks": ["Plane-wave PAW DFT in VASP 6.6.1, at Γ, in periodic amorphous cells with no surface, which a learned potential quenched or annealed and DFT relaxed. The learned potential PET-MAD searched the bonds, and r²SCAN+rVV10 repeated a few. The other methods are single points at its structures. A molecule H–Y splits across a bond M–X, to give M–Y and X–H. It reacts, with no second one to help it, and energies have no zero-point term. A top is a path's highest saddle, and its barrier counts from the lowest minimum found before it, inside the film. A lowest value is among the few bonds that DFT repeated, and a typical one is a mean over about three near the potential's median. Energies over the free gas include the strain of making room in a cell of fixed volume, which a surface would spare, and which can outweigh the bonds' own energies in a dense film or for a large molecule. At a metal, Y usually ends among several cations, of which M is only one and needn't be the nearest, so a film's different bonds can give much the same products. In a silicate X may have no second Si, so that the reaction there cuts no bridge between two Si. These reactions missed our thin check against measurements: the lowest energies of reaction were about 1.1 eV (530%) too low, the measured ones lay between our lowest and typical ones, and one of three orders was wrong. In small molecules all four functionals put such tops about 0.2 eV (15%) under CCSD(T)'s, so their agreement doesn't bound the error. A typical value is also unsure by about 0.2 eV (11 to 27%), from the choice of bonds. In films with a metal, a harder search moved values by up to 0.4 eV (about half their size), and a large molecule's typical ones by far more."], "members": [{"member": "Ge–Ge", "r²SCAN+rVV10": 0.41, "r²SCAN": 0.61, "rev-vdW-DF2": 0.34, "PBE0-D3(BJ)": 0.45}, {"member": "Ge–Se", "r²SCAN+rVV10": 0.43, "r²SCAN": 0.64, "rev-vdW-DF2": 0.4, "PBE0-D3(BJ)": 0.64}], "agreement": {"margin": 0.1, "all methods": {"on_each_member's_sign": {"agree": 2, "disagree": 0}, "on_each_pair's_order": {"agree": 0, "disagree": 0, "too_close_to_tell": 1}}, "r²SCAN against r²SCAN+rVV10": {"on_each_member's_sign": {"agree": 2, "disagree": 0}, "on_each_pair's_order": {"agree": 0, "disagree": 0, "too_close_to_tell": 1}, "mean_difference": 0.205, "mean_absolute_difference_as_percent_of_the_mean_size": 48.8, "mean_absolute_difference_in_changes_between_members_as_percent_of_their_mean_size": null}, "rev-vdW-DF2 against r²SCAN+rVV10": {"on_each_member's_sign": {"agree": 2, "disagree": 0}, "on_each_pair's_order": {"agree": 0, "disagree": 0, "too_close_to_tell": 1}, "mean_difference": -0.05, "mean_absolute_difference_as_percent_of_the_mean_size": 11.9, "mean_absolute_difference_in_changes_between_members_as_percent_of_their_mean_size": null}, "PBE0-D3(BJ) against r²SCAN+rVV10": {"on_each_member's_sign": {"agree": 2, "disagree": 0}, "on_each_pair's_order": {"agree": 0, "disagree": 0, "too_close_to_tell": 1}, "mean_difference": 0.125, "mean_absolute_difference_as_percent_of_the_mean_size": 29.8, "mean_absolute_difference_in_changes_between_members_as_percent_of_their_mean_size": null}}}, {"quantity": "the barrier at the bond with the lowest top, in eV", "methods_and_checks": ["Plane-wave PAW DFT in VASP 6.6.1, at Γ, in periodic amorphous cells with no surface, which a learned potential quenched or annealed and DFT relaxed. The learned potential PET-MAD searched the bonds, and r²SCAN+rVV10 repeated a few. The other methods are single points at its structures. A molecule H–Y splits across a bond M–X, to give M–Y and X–H. It reacts, with no second one to help it, and energies have no zero-point term. A top is a path's highest saddle, and its barrier counts from the lowest minimum found before it, inside the film. A lowest value is among the few bonds that DFT repeated, and a typical one is a mean over about three near the potential's median. Energies over the free gas include the strain of making room in a cell of fixed volume, which a surface would spare, and which can outweigh the bonds' own energies in a dense film or for a large molecule. At a metal, Y usually ends among several cations, of which M is only one and needn't be the nearest, so a film's different bonds can give much the same products. In a silicate X may have no second Si, so that the reaction there cuts no bridge between two Si. These reactions missed our thin check against measurements: the lowest energies of reaction were about 1.1 eV (530%) too low, the measured ones lay between our lowest and typical ones, and one of three orders was wrong. In small molecules all four functionals put such tops about 0.2 eV (15%) under CCSD(T)'s, so their agreement doesn't bound the error. A typical value is also unsure by about 0.2 eV (11 to 27%), from the choice of bonds. In films with a metal, a harder search moved values by up to 0.4 eV (about half their size), and a large molecule's typical ones by far more."], "members": [{"member": "Ge–Ge", "r²SCAN+rVV10": 0.94, "r²SCAN": 0.95, "rev-vdW-DF2": 0.86, "PBE0-D3(BJ)": 0.93}, {"member": "Ge–Se", "r²SCAN+rVV10": 0.68, "r²SCAN": 0.69, "rev-vdW-DF2": 0.53, "PBE0-D3(BJ)": 0.84}], "agreement": {"margin": 0.1, "all methods": {"on_each_member's_sign": {"agree": 2, "disagree": 0}, "on_each_pair's_order": {"agree": 0, "disagree": 0, "too_close_to_tell": 1}}, "r²SCAN against r²SCAN+rVV10": {"on_each_member's_sign": {"agree": 2, "disagree": 0}, "on_each_pair's_order": {"agree": 1, "disagree": 0}, "mean_difference": 0.01, "mean_absolute_difference_as_percent_of_the_mean_size": 1.2, "mean_absolute_difference_in_changes_between_members_as_percent_of_their_mean_size": 0.0}, "rev-vdW-DF2 against r²SCAN+rVV10": {"on_each_member's_sign": {"agree": 2, "disagree": 0}, "on_each_pair's_order": {"agree": 1, "disagree": 0}, "mean_difference": -0.115, "mean_absolute_difference_as_percent_of_the_mean_size": 14.2, "mean_absolute_difference_in_changes_between_members_as_percent_of_their_mean_size": 26.9}, "PBE0-D3(BJ) against r²SCAN+rVV10": {"on_each_member's_sign": {"agree": 2, "disagree": 0}, "on_each_pair's_order": {"agree": 0, "disagree": 0, "too_close_to_tell": 1}, "mean_difference": 0.075, "mean_absolute_difference_as_percent_of_the_mean_size": 10.5, "mean_absolute_difference_in_changes_between_members_as_percent_of_their_mean_size": 65.4}}}, {"quantity": "the lowest energy of reaction, in eV", "methods_and_checks": ["Plane-wave PAW DFT in VASP 6.6.1, at Γ, in periodic amorphous cells with no surface, which a learned potential quenched or annealed and DFT relaxed. The learned potential PET-MAD searched the bonds, and r²SCAN+rVV10 repeated a few. The other methods are single points at its structures. A molecule H–Y splits across a bond M–X, to give M–Y and X–H. It reacts, with no second one to help it, and energies have no zero-point term. A top is a path's highest saddle, and its barrier counts from the lowest minimum found before it, inside the film. A lowest value is among the few bonds that DFT repeated, and a typical one is a mean over about three near the potential's median. Energies over the free gas include the strain of making room in a cell of fixed volume, which a surface would spare, and which can outweigh the bonds' own energies in a dense film or for a large molecule. At a metal, Y usually ends among several cations, of which M is only one and needn't be the nearest, so a film's different bonds can give much the same products. In a silicate X may have no second Si, so that the reaction there cuts no bridge between two Si. These reactions missed our thin check against measurements: the lowest energies of reaction were about 1.1 eV (530%) too low, the measured ones lay between our lowest and typical ones, and one of three orders was wrong. In small molecules all four functionals put such tops about 0.2 eV (15%) under CCSD(T)'s, so their agreement doesn't bound the error. A typical value is also unsure by about 0.2 eV (11 to 27%), from the choice of bonds. In films with a metal, a harder search moved values by up to 0.4 eV (about half their size), and a large molecule's typical ones by far more."], "members": [{"member": "Ge–Ge", "r²SCAN+rVV10": -0.02, "r²SCAN": 0.17, "rev-vdW-DF2": 0.2, "PBE0-D3(BJ)": 0.01}, {"member": "Ge–Se", "r²SCAN+rVV10": -0.11, "r²SCAN": 0.09, "rev-vdW-DF2": 0.03, "PBE0-D3(BJ)": 0.01}], "agreement": {"margin": 0.1, "all methods": {"on_each_member's_sign": {"agree": 0, "disagree": 0, "too_close_to_tell": 2}, "on_each_pair's_order": {"agree": 0, "disagree": 0, "too_close_to_tell": 1}}, "r²SCAN against r²SCAN+rVV10": {"on_each_member's_sign": {"agree": 0, "disagree": 0, "too_close_to_tell": 2}, "on_each_pair's_order": {"agree": 0, "disagree": 0, "too_close_to_tell": 1}, "mean_difference": 0.195, "mean_absolute_difference_as_percent_of_the_mean_size": null, "mean_absolute_difference_in_changes_between_members_as_percent_of_their_mean_size": null}, "rev-vdW-DF2 against r²SCAN+rVV10": {"on_each_member's_sign": {"agree": 0, "disagree": 0, "too_close_to_tell": 2}, "on_each_pair's_order": {"agree": 0, "disagree": 0, "too_close_to_tell": 1}, "mean_difference": 0.18, "mean_absolute_difference_as_percent_of_the_mean_size": null, "mean_absolute_difference_in_changes_between_members_as_percent_of_their_mean_size": null}, "PBE0-D3(BJ) against r²SCAN+rVV10": {"on_each_member's_sign": {"agree": 0, "disagree": 0, "too_close_to_tell": 2}, "on_each_pair's_order": {"agree": 0, "disagree": 0, "too_close_to_tell": 1}, "mean_difference": 0.075, "mean_absolute_difference_as_percent_of_the_mean_size": null, "mean_absolute_difference_in_changes_between_members_as_percent_of_their_mean_size": null}}}, {"quantity": "a typical top over the free gas, in eV", "methods_and_checks": ["Plane-wave PAW DFT in VASP 6.6.1, at Γ, in periodic amorphous cells with no surface, which a learned potential quenched or annealed and DFT relaxed. The learned potential PET-MAD searched the bonds, and r²SCAN+rVV10 repeated a few. The other methods are single points at its structures. A molecule H–Y splits across a bond M–X, to give M–Y and X–H. It reacts, with no second one to help it, and energies have no zero-point term. A top is a path's highest saddle, and its barrier counts from the lowest minimum found before it, inside the film. A lowest value is among the few bonds that DFT repeated, and a typical one is a mean over about three near the potential's median. Energies over the free gas include the strain of making room in a cell of fixed volume, which a surface would spare, and which can outweigh the bonds' own energies in a dense film or for a large molecule. At a metal, Y usually ends among several cations, of which M is only one and needn't be the nearest, so a film's different bonds can give much the same products. In a silicate X may have no second Si, so that the reaction there cuts no bridge between two Si. These reactions missed our thin check against measurements: the lowest energies of reaction were about 1.1 eV (530%) too low, the measured ones lay between our lowest and typical ones, and one of three orders was wrong. In small molecules all four functionals put such tops about 0.2 eV (15%) under CCSD(T)'s, so their agreement doesn't bound the error. A typical value is also unsure by about 0.2 eV (11 to 27%), from the choice of bonds. In films with a metal, a harder search moved values by up to 0.4 eV (about half their size), and a large molecule's typical ones by far more."], "members": [{"member": "Ge–Ge", "note": "It's over 3 bonds. The potential found a path of this reaction's own at only 10 of 24 random bonds. M and X stay bonded at 1 of them. A doubt at one of them: With the gas taken from the path's start, the film relaxes to a form 0.68 eV over its first, so energies over the bare film may be too high by as much, and the barrier off by as much.", "r²SCAN+rVV10": 1.69, "r²SCAN": 1.89, "rev-vdW-DF2": 1.72, "PBE0-D3(BJ)": 1.86}, {"member": "Ge–Se", "note": "It's over 2 bonds. The potential found a path of this reaction's own at only 13 of 24 random bonds.", "r²SCAN+rVV10": 1.48, "r²SCAN": 1.7, "rev-vdW-DF2": 1.44, "PBE0-D3(BJ)": 1.59}], "agreement": {"margin": 0.1, "all methods": {"on_each_member's_sign": {"agree": 2, "disagree": 0}, "on_each_pair's_order": {"agree": 1, "disagree": 0}}, "r²SCAN against r²SCAN+rVV10": {"on_each_member's_sign": {"agree": 2, "disagree": 0}, "on_each_pair's_order": {"agree": 1, "disagree": 0}, "mean_difference": 0.21, "mean_absolute_difference_as_percent_of_the_mean_size": 13.2, "mean_absolute_difference_in_changes_between_members_as_percent_of_their_mean_size": 9.5}, "rev-vdW-DF2 against r²SCAN+rVV10": {"on_each_member's_sign": {"agree": 2, "disagree": 0}, "on_each_pair's_order": {"agree": 1, "disagree": 0}, "mean_difference": -0.005, "mean_absolute_difference_as_percent_of_the_mean_size": 2.2, "mean_absolute_difference_in_changes_between_members_as_percent_of_their_mean_size": 33.3}, "PBE0-D3(BJ) against r²SCAN+rVV10": {"on_each_member's_sign": {"agree": 2, "disagree": 0}, "on_each_pair's_order": {"agree": 1, "disagree": 0}, "mean_difference": 0.14, "mean_absolute_difference_as_percent_of_the_mean_size": 8.8, "mean_absolute_difference_in_changes_between_members_as_percent_of_their_mean_size": 28.6}}}, {"quantity": "a typical barrier, in eV", "methods_and_checks": ["Plane-wave PAW DFT in VASP 6.6.1, at Γ, in periodic amorphous cells with no surface, which a learned potential quenched or annealed and DFT relaxed. The learned potential PET-MAD searched the bonds, and r²SCAN+rVV10 repeated a few. The other methods are single points at its structures. A molecule H–Y splits across a bond M–X, to give M–Y and X–H. It reacts, with no second one to help it, and energies have no zero-point term. A top is a path's highest saddle, and its barrier counts from the lowest minimum found before it, inside the film. A lowest value is among the few bonds that DFT repeated, and a typical one is a mean over about three near the potential's median. Energies over the free gas include the strain of making room in a cell of fixed volume, which a surface would spare, and which can outweigh the bonds' own energies in a dense film or for a large molecule. At a metal, Y usually ends among several cations, of which M is only one and needn't be the nearest, so a film's different bonds can give much the same products. In a silicate X may have no second Si, so that the reaction there cuts no bridge between two Si. These reactions missed our thin check against measurements: the lowest energies of reaction were about 1.1 eV (530%) too low, the measured ones lay between our lowest and typical ones, and one of three orders was wrong. In small molecules all four functionals put such tops about 0.2 eV (15%) under CCSD(T)'s, so their agreement doesn't bound the error. A typical value is also unsure by about 0.2 eV (11 to 27%), from the choice of bonds. In films with a metal, a harder search moved values by up to 0.4 eV (about half their size), and a large molecule's typical ones by far more."], "members": [{"member": "Ge–Ge", "note": "It's over 3 bonds. The potential found a path of this reaction's own at only 10 of 24 random bonds. M and X stay bonded at 1 of them. A doubt at one of them: With the gas taken from the path's start, the film relaxes to a form 0.68 eV over its first, so energies over the bare film may be too high by as much, and the barrier off by as much.", "r²SCAN+rVV10": 2.08, "r²SCAN": 2.08, "rev-vdW-DF2": 2.11, "PBE0-D3(BJ)": 2.18}, {"member": "Ge–Se", "note": "It's over 2 bonds. The potential found a path of this reaction's own at only 13 of 24 random bonds.", "r²SCAN+rVV10": 1.43, "r²SCAN": 1.44, "rev-vdW-DF2": 1.32, "PBE0-D3(BJ)": 1.5}], "agreement": {"margin": 0.1, "all methods": {"on_each_member's_sign": {"agree": 2, "disagree": 0}, "on_each_pair's_order": {"agree": 1, "disagree": 0}}, "r²SCAN against r²SCAN+rVV10": {"on_each_member's_sign": {"agree": 2, "disagree": 0}, "on_each_pair's_order": {"agree": 1, "disagree": 0}, "mean_difference": 0.005, "mean_absolute_difference_as_percent_of_the_mean_size": 0.3, "mean_absolute_difference_in_changes_between_members_as_percent_of_their_mean_size": 1.5}, "rev-vdW-DF2 against r²SCAN+rVV10": {"on_each_member's_sign": {"agree": 2, "disagree": 0}, "on_each_pair's_order": {"agree": 1, "disagree": 0}, "mean_difference": -0.04, "mean_absolute_difference_as_percent_of_the_mean_size": 4.0, "mean_absolute_difference_in_changes_between_members_as_percent_of_their_mean_size": 21.5}, "PBE0-D3(BJ) against r²SCAN+rVV10": {"on_each_member's_sign": {"agree": 2, "disagree": 0}, "on_each_pair's_order": {"agree": 1, "disagree": 0}, "mean_difference": 0.085, "mean_absolute_difference_as_percent_of_the_mean_size": 4.8, "mean_absolute_difference_in_changes_between_members_as_percent_of_their_mean_size": 4.6}}}, {"quantity": "a typical energy of reaction, in eV", "methods_and_checks": ["Plane-wave PAW DFT in VASP 6.6.1, at Γ, in periodic amorphous cells with no surface, which a learned potential quenched or annealed and DFT relaxed. The learned potential PET-MAD searched the bonds, and r²SCAN+rVV10 repeated a few. The other methods are single points at its structures. A molecule H–Y splits across a bond M–X, to give M–Y and X–H. It reacts, with no second one to help it, and energies have no zero-point term. A top is a path's highest saddle, and its barrier counts from the lowest minimum found before it, inside the film. A lowest value is among the few bonds that DFT repeated, and a typical one is a mean over about three near the potential's median. Energies over the free gas include the strain of making room in a cell of fixed volume, which a surface would spare, and which can outweigh the bonds' own energies in a dense film or for a large molecule. At a metal, Y usually ends among several cations, of which M is only one and needn't be the nearest, so a film's different bonds can give much the same products. In a silicate X may have no second Si, so that the reaction there cuts no bridge between two Si. These reactions missed our thin check against measurements: the lowest energies of reaction were about 1.1 eV (530%) too low, the measured ones lay between our lowest and typical ones, and one of three orders was wrong. In small molecules all four functionals put such tops about 0.2 eV (15%) under CCSD(T)'s, so their agreement doesn't bound the error. A typical value is also unsure by about 0.2 eV (11 to 27%), from the choice of bonds. In films with a metal, a harder search moved values by up to 0.4 eV (about half their size), and a large molecule's typical ones by far more."], "members": [{"member": "Ge–Ge", "note": "It's over 3 bonds. The potential found a path of this reaction's own at only 10 of 24 random bonds. M and X stay bonded at 1 of them. A doubt at one of them: With the gas taken from the path's start, the film relaxes to a form 0.68 eV over its first, so energies over the bare film may be too high by as much, and the barrier off by as much.", "r²SCAN+rVV10": 0.82, "r²SCAN": 1.02, "rev-vdW-DF2": 0.94, "PBE0-D3(BJ)": 0.93}, {"member": "Ge–Se", "note": "It's over 2 bonds. The potential found a path of this reaction's own at only 13 of 24 random bonds.", "r²SCAN+rVV10": 0.97, "r²SCAN": 1.19, "rev-vdW-DF2": 0.92, "PBE0-D3(BJ)": 1.07}], "agreement": {"margin": 0.1, "all methods": {"on_each_member's_sign": {"agree": 2, "disagree": 0}, "on_each_pair's_order": {"agree": 0, "disagree": 0, "too_close_to_tell": 1}}, "r²SCAN against r²SCAN+rVV10": {"on_each_member's_sign": {"agree": 2, "disagree": 0}, "on_each_pair's_order": {"agree": 1, "disagree": 0}, "mean_difference": 0.21, "mean_absolute_difference_as_percent_of_the_mean_size": 23.5, "mean_absolute_difference_in_changes_between_members_as_percent_of_their_mean_size": 13.3}, "rev-vdW-DF2 against r²SCAN+rVV10": {"on_each_member's_sign": {"agree": 2, "disagree": 0}, "on_each_pair's_order": {"agree": 0, "disagree": 0, "too_close_to_tell": 1}, "mean_difference": 0.035, "mean_absolute_difference_as_percent_of_the_mean_size": 9.5, "mean_absolute_difference_in_changes_between_members_as_percent_of_their_mean_size": 113.3}, "PBE0-D3(BJ) against r²SCAN+rVV10": {"on_each_member's_sign": {"agree": 2, "disagree": 0}, "on_each_pair's_order": {"agree": 1, "disagree": 0}, "mean_difference": 0.105, "mean_absolute_difference_as_percent_of_the_mean_size": 11.7, "mean_absolute_difference_in_changes_between_members_as_percent_of_their_mean_size": 6.7}}}]}